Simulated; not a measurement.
{"series": "Capture at the (+1/0) level of N on a group-IV site, in several hosts", "what_changes": "the host", "about": "These values are gathered from the members' own records, and the series may have further members that aren't given here. A pair of members is compared in the methods that have both. The methods disagree on it if two put it in opposite orders, each by more than any stated margin, and it's otherwise too close to tell if one is within that margin. Signs are counted likewise. A percentage is null where the mean size is within the margin. Agreement between methods doesn't show that they're right.", "quantities": [{"quantity": "the level above the valence band, in eV", "methods_and_checks": ["DFT, in supercells of 120 to 224 sites, with the screened hybrid HSE06, r²SCAN with 1/ε∞ of exact exchange (DD-r²SCAN), the middle-range hybrid HISS and plain r²SCAN. Each has its own band edges and its own curves, along the line between the two charges' minima. A small v is a vacancy. HSE06's levels passed their lab check, missing 55 measured ones, mostly in Si, Ge and GaN, by 0.13 eV on average (10% of the gap), while HISS's and r²SCAN's failed it. HSE06's differences within a host missed by 0.14 eV, nearly their own mean size, its only three in oxides were about 0.4 eV too shallow, and no gate oxide or silicon nitride was checked."], "members": [{"member": "N_Ge in germanium", "HSE06": 0.31, "DD-r²SCAN": 0.21, "HISS": 0.55, "r²SCAN": 0.06}, {"member": "N_Si in SiGe, ordered as zinc blende (the real alloy is random)", "HSE06": 0.53, "DD-r²SCAN": 0.45, "HISS": 0.79, "r²SCAN": 0.25}, {"member": "N_Si in silicon", "note": "Its own record has further notes.", "HSE06": 0.47, "DD-r²SCAN": 0.34, "HISS": 0.53, "r²SCAN": 0.17}, {"member": "N_C in diamond", "note": "Its own record has further notes.", "HSE06": 3.44, "DD-r²SCAN": 3.43, "HISS": 3.75, "r²SCAN": 2.81}], "agreement": {"all methods": {"on_each_member's_sign": {"agree": 4, "disagree": 0}, "on_each_pair's_order": {"agree": 5, "disagree": 0, "too_close_to_tell": 1}}, "DD-r²SCAN against HSE06": {"on_each_member's_sign": {"agree": 4, "disagree": 0}, "on_each_pair's_order": {"agree": 6, "disagree": 0}, "mean_difference": -0.08, "mean_absolute_difference_as_percent_of_the_mean_size": 6.7, "mean_absolute_difference_in_changes_between_members_as_percent_of_their_mean_size": 4.0}, "HISS against HSE06": {"on_each_member's_sign": {"agree": 4, "disagree": 0}, "on_each_pair's_order": {"agree": 5, "disagree": 0, "too_close_to_tell": 1}, "mean_difference": 0.218, "mean_absolute_difference_as_percent_of_the_mean_size": 18.3, "mean_absolute_difference_in_changes_between_members_as_percent_of_their_mean_size": 8.1}, "r²SCAN against HSE06": {"on_each_member's_sign": {"agree": 4, "disagree": 0}, "on_each_pair's_order": {"agree": 6, "disagree": 0}, "mean_difference": -0.365, "mean_absolute_difference_as_percent_of_the_mean_size": 30.7, "mean_absolute_difference_in_changes_between_members_as_percent_of_their_mean_size": 12.3}}}, {"quantity": "the mean of the two charges' relaxation energies, in eV", "methods_and_checks": ["DFT, in supercells of 120 to 224 sites, with the screened hybrid HSE06, r²SCAN with 1/ε∞ of exact exchange (DD-r²SCAN), the middle-range hybrid HISS and plain r²SCAN. Each has its own band edges and its own curves, along the line between the two charges' minima. A small v is a vacancy. These missed their lab check: 20 in HSE06, mostly in GaN, were too large by 0.17 eV on average (53% of their mean), as an offset and not a factor, though changes within a host were good to 28%."], "members": [{"member": "N_Ge in germanium"}, {"member": "N_Si in SiGe, ordered as zinc blende (the real alloy is random)", "HSE06": 0.04, "DD-r²SCAN": 0.04, "HISS": 0.04, "r²SCAN": 0.04}, {"member": "N_Si in silicon", "note": "Its own record has further notes. In r²SCAN the relaxation energy of N_Si(+1) is from a calculated point that the curves leave out.", "HSE06": 0.37, "DD-r²SCAN": 0.37, "HISS": 0.49}, {"member": "N_C in diamond", "note": "Its own record has further notes.", "HSE06": 1.33, "DD-r²SCAN": 1.39, "HISS": 1.63, "r²SCAN": 1.17}]}, {"quantity": "the classical barrier to capturing an electron, in eV, where the level is in the gap and the curves give one under 2.5", "methods_and_checks": ["DFT, in supercells of 120 to 224 sites, with the screened hybrid HSE06, r²SCAN with 1/ε∞ of exact exchange (DD-r²SCAN), the middle-range hybrid HISS and plain r²SCAN. Each has its own band edges and its own curves, along the line between the two charges' minima. A small v is a vacancy. These missed their lab check: half of 16 in HSE06 were 0.12 to 2.3 eV where the measured activation energy is under 0.09, so a high one doesn't show that the real capture is slow."], "members": [{"member": "N_Ge in germanium", "note": "HSE06's, DD-r²SCAN's and r²SCAN's rest on an extended curve."}, {"member": "N_Si in SiGe, ordered as zinc blende (the real alloy is random)", "note": "HSE06's, HISS's and r²SCAN's rest on an extended curve."}, {"member": "N_Si in silicon", "note": "Its own record has further notes. HSE06's is not found, as the level stops moving."}, {"member": "N_C in diamond", "note": "Its own record has further notes. HSE06's is not found, as the level stops moving. HISS's and r²SCAN's rest on an extended curve.", "HISS": 0.0, "r²SCAN": 0.0}]}, {"quantity": "the classical barrier to capturing a hole, in eV, where the level is in the gap and the curves give one under 2.5", "methods_and_checks": ["DFT, in supercells of 120 to 224 sites, with the screened hybrid HSE06, r²SCAN with 1/ε∞ of exact exchange (DD-r²SCAN), the middle-range hybrid HISS and plain r²SCAN. Each has its own band edges and its own curves, along the line between the two charges' minima. A small v is a vacancy. These missed their lab check: half of 16 in HSE06 were 0.12 to 2.3 eV where the measured activation energy is under 0.09, so a high one doesn't show that the real capture is slow."], "members": [{"member": "N_Ge in germanium", "r²SCAN": 0.01}, {"member": "N_Si in SiGe, ordered as zinc blende (the real alloy is random)"}, {"member": "N_Si in silicon", "note": "Its own record has further notes. r²SCAN's rests on an extended curve.", "HSE06": 0.0, "DD-r²SCAN": 0.02}, {"member": "N_C in diamond", "note": "Its own record has further notes. HSE06's is not found, as the level stops moving."}]}]}